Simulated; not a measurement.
{"formula": "YVF7", "space_group": "P2_1/c", "property": "lattice thermal conductivity", "of": {"temperature_K": 600}, "method": {"name": "the phonons' Boltzmann equation with three-phonon, four-phonon and isotope scattering but none by spins, and wave-like tunnelling between branches, on forces from r²SCAN+U", "program": "The DFT code, phono3py 4.13 and FourPhonon 1.3, with our own scripts for the force constants", "known_error": "In our tests near 300 K, some in PBEsol, crystals that were too anharmonic for this method or had imaginary modes came out at 0.3 to 4 times the measured value."}, "notes": ["The crystal is taken as perfectly ordered, and any mixing of its elements on one kind of site, as in a solid solution, would usually lower the conductivity, and greatly if their masses differ widely.", "The forces are those of the ferromagnetic state that was calculated, at 0 K. Heat that the spins carry is left out, and so is their scattering of phonons. That scattering would lower the lattice's part, above all where the spins are disordered. In our test at 300 K, MnF₂, MnO and MnTe, and NiO and Fe₂O₃ with a U, came out at 0.7 to 1.4 times their measured conductivities, but Cr₂O₃ at 3.4 times.", "An element's sites are numbered in the order in which the structure lists them.", "Wavevectors q are in the reciprocal axes of the conventional cell.", "The remaining notes are on the crystal's structure and ground state.", "In our tests on five chlorides and bromides, the gap in r²SCAN with a U was up to 1.5 eV too narrow. We have tested no fluoride, whose gap may be several eV too narrow.", "r²SCAN+U can choose the wrong magnetic order, or give one to a crystal that really has none.", "A U can give moments to a compound with one d electron that really has none, as it does the metal SrVO₃, and VO₂, whose ions really pair."], "caution": "Some of these results are doubtful; see the notes after them.", "values": {"conductivity_W_per_m_K": null}, "structure": {"cell": {"a": 8.703, "b": 5.419, "c": 11.654, "beta": 117.06}, "sites": [["Y", "4e", 0.1919, 0.2412, 0.2693], ["V", "4e", 0.2734, 0.7468, 0.0448], ["F", "4e", 0.0308, 0.589, 0.7291], ["F", "4e", 0.0435, 0.7411, 0.9533], ["F", "4e", 0.2527, 0.5472, 0.1691], ["F", "4e", 0.2684, 0.0242, 0.1374], ["F", "4e", 0.2858, 0.038, 0.4568], ["F", "4e", 0.2937, 0.5523, 0.4232], ["F", "4e", 0.4945, 0.2347, 0.3616]], "relaxed_in": "r²SCAN+U (U = 1 eV on V)", "starting_structure": "a guess, made by putting other elements into another crystal's structure, and relaxing or resizing it with learned potentials"}, "ground_state": {"method": "r²SCAN+U", "program": "dft", "energy_above_hull_meV_per_atom": 0, "magnetic_order": "ferromagnetic", "kind_of_order_is_decided_in_this_method": false}, "notes_on_the_results": {"notes": ["The conductivity isn't settled, since at 600 K the calculated widths of its phonons are on average 8.9% of their frequencies, and we trust this perturbation theory only up to 8%. The fitted force constants give no imaginary phonon.", "The solution itself came to 1.48 W/(m K), as a mean over directions. That and the figures below may be far off, and count as no values. In our tests, crystals that were too anharmonic mostly came out at 0.4 to 0.9 times their measured conductivities, but CuI at 4 times. The force constants were fitted to the forces in 70 randomly displaced supercells, with Born charges found by perturbation theory with PBEsol+U, on the crystal as relaxed in that, with a U of 2.4 eV on V.", "By direction, the solution came to 1.39 W/(m K) along a, 1.56 along b and 1.54 along c, and its principal values are 1.35, 1.54 and 1.56. The lowest lies 1° from the normal to b and c.", "The heat capacity is 2.89 MJ/(m³ K). In displacements as large as classical thermal motion's, the cubic forces are 26% of the harmonic ones. The strongest bonds set that figure, which says little of a loosely held atom. Over all the modes, most of which carry little heat, the phonons' widths are on average 8.9% of their frequencies. Four-phonon collisions make 22% of the scattering of those that carry the heat.", "Half of the heat is carried by phonons below 52 cm⁻¹, and nine tenths below 531, in a spectrum that reaches 738 and whose widest gap runs from 364 to 416. Half is carried by free paths of over 6.2 nm, in modes that hold 0.65% of the heat capacity. Half is carried by phonons that are faster than 3.0 km/s, and half by those that live longer than 1.9 ps. These medians follow whichever modes still carry the heat, so more scattering can raise them.", "By frequency, in steps of 100 cm⁻¹ from zero, the shares of the heat are 75, 7, 3, 1, 2, 6 and 5%. By branch, counted from the lowest at each wavevector, the first 6 carry 29, 25, 14, 3, 1 and 0%, and the other 102 together 28%.", "These are the 8 modes with the largest shares of the heat on this mesh of 135 wavevectors, each with its number of equivalent wavevectors, its frequency, speed and lifetime, and their joint share: branch 1 at q = (1/5, 1/9, 0), ×4, 34 cm⁻¹, 4.3 km/s, 4.1 ps, 3.9%; branch 1 at q = (0, 1/9, 0), ×2, 19 cm⁻¹, 2.9 km/s, 18 ps, 3.6%; branch 2 at q = (1/5, 1/9, −1/3), ×4, 32 cm⁻¹, 3.0 km/s, 5.2 ps, 2.8%; branch 1 at q = (0, 1/9, 1/3), ×4, 33 cm⁻¹, 3.0 km/s, 5.3 ps, 2.7%; branch 3 at q = (0, 1/9, 0), ×2, 32 cm⁻¹, 4.6 km/s, 5.5 ps, 2.7%; branch 2 at q = (1/5, 1/9, 0), ×4, 40 cm⁻¹, 4.1 km/s, 3.0 ps, 2.6%; branch 1 at q = (1/5, 1/9, −1/3), ×4, 31 cm⁻¹, 3.1 km/s, 4.2 ps, 2.4%; branch 2 at q = (0, 1/9, 0), ×2, 31 cm⁻¹, 4.5 km/s, 4.9 ps, 2.3%. The modes nearest Γ also stand for the longer waves that the mesh misses, so their shares, and those of the lowest frequencies, depend on the mesh. The four-phonon rates are sampled at random, so the lifetime and share of a mode that is scattered mostly that way can be far off.", "It would be 16% higher without four-phonon scattering, the same with one isotope of each element, and the same by relaxation times. Tunnelling between modes gives 51% of it, or 0.75 W/(m K), which is left out of the shares of the heat above. Our own correction for the longest sound waves, which phono3py's mesh samples poorly, gives 8% of the conductivity. In grains of 100 nm, whose walls scatter every phonon, it is 1.41 W/(m K), or 95% as much. That includes 0.75 W/(m K) of tunnelling, which was calculated again with the walls' scattering added to the modes' widths. Of the heat in those grains, tunnelling aside, half is carried below 54 cm⁻¹ and nine tenths below 559, and the lowest three branches carry 65%. With tunnelling, the conductivity within such a grain is 1.32 W/(m K) along a, 1.47 along b and 1.47 along c. Tunnelling isn't calculated again for the mean values without four-phonon scattering and with one isotope of each element, but is held at 0.75 W/(m K).", "By the fitted force constants, the lowest optical mode at Γ is 64 cm⁻¹, with 82% of its kinetic energy on F (21% on F6 and 18% on F5) and 16% on Y; and the lowest mode of the waves that double the cell, at q = (1/2, 0, 0), is 42 cm⁻¹, moving the atoms mostly along b, with 46% of its kinetic energy on F (10% on F5), 36% on Y and 18% on V. A mode can be low because its atoms are heavy, so these shares needn't show which atom is held most loosely.", "At 600 K its phonons are strongly damped. Heat then also shifts their frequencies, which is left out, and can change the value by a third or more.", "A separate calculation of its harmonic spectrum, by frozen waves, found no imaginary mode at its own wavevectors.", "The remaining notes are on the crystal's structure and ground state.", "The magnetic order is undecided, since the lowest states are too close to rank with confidence.", "The gap depends on the order: in r²SCAN+U and on the same k-points, another state, with opposed spins and no net moment, has a gap that is 0.11 eV wider."]}, "run_times": {"this_property": ["Drawing of randomly displaced supercells: 5 s on 4 vCPUs (AMD EPYC).", "r²SCAN+U single point, 74 runs (spin-polarised): from 49 s (108 atoms, 6 k-points) to 15 min (180 atoms, 4 k-points) on 16 vCPUs, summing to 5.3 h.", "PBEsol+U single point, 2 runs (36 atoms, 24 k-points, spin-polarised): 33 to 44 s each on 4 vCPUs (Intel Xeon).", "PBEsol+U single point (36 atoms, 96 k-points, spin-polarised): 17 s on 16 vCPUs (AMD EPYC).", "PBEsol+U search for the lowest filling of the orbitals (36 atoms, 9 k-points, spin-polarised, light settings): 5.3 min on 4 vCPUs (Intel Xeon).", "PBEsol+U relaxation (36 atoms, 24 k-points, spin-polarised, 6 steps): 42 s on 16 vCPUs (Intel Xeon).", "PBEsol+U single point with band energies, 2 runs (36 atoms, 96 k-points, spin-polarised): 26 s (bands at 61 k-points) and 52 s (bands at 42 k-points) on 16 vCPUs.", "PBEsol+U DFPT permittivity and Born charges with their ground state (36 atoms, 50 k-points, further k-points of its own for the field's response, spin-polarised): 2.5 min on 16 vCPUs (AMD EPYC).", "phono3py and FourPhonon, phonon Boltzmann transport with three-phonon scattering and randomly sampled four-phonon processes, after a fit of force constants to given forces (36 atoms, 135 three-phonon q-points): 15 min on 16 vCPUs (Intel Xeon).", "Together these used 91 vCPU-hours."]}}